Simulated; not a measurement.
{"material": "amorphous La₀.₉Hf₀.₁O₁.₁₃N₀.₂₈ on 4H-SiC", "family": "amorphous insulators on GaN and silicon carbide", "design": {"channel": "4H-SiC", "host": "La", "guest": "Hf", "share": 0.1, "nitrogen": 0.2}, "what": "one cell of amorphous La₀.₉Hf₀.₁O₁.₁₃N₀.₂₈", "formula": "Hf4La35N11O44", "method": "Quenched from the melt with the learned potential PET-MAD, which also gave the vibrations, and relaxed with its cell in r²SCAN (our DFT code). The gap with vibrations is from one snapshot, so its difference from the gap at rest is noisy. A gap is at Γ. It passes over one filled level for every 20 anions, and up to as many empty ones that are spread over fewer than ten atoms. The optical permittivity is from r²SCAN in VASP.", "check_against_measurements": {"summary": "Barriers for holes were compared with 18 photoemission values from three groups, mostly of simple oxides on GaN. A change of insulator within one group's values was 0.63 eV off, against 1.03 eV for predicting no change, but among the metal oxides alone it was hardly better than predicting no change. Barriers for electrons failed the same check (1.6 eV off, no better than no change), and oxynitrides, the interface's own dipole and the other properties are unchecked.", "properties": {"barrier for holes": {"bar": "missed, with an error in a change of 0.63 eV, where 0.5 was allowed and predicting no change gives 1.03", "least_change_taken_as_resolved": "0.65 eV"}}, "failed": {"barrier for electrons": "an error in a change of 1.63 eV, against a bar of 0.50 and 1.60 for predicting no change"}}, "known_limit": "Against 12 measured cases on GaN and SiC, ten of this method's conduction edges were within about 0.8 eV, as often high as low. MgO's was about 3 eV too low, and that of an oxide of Al and Ti 1.5 eV too high. So a change in the barrier for electrons between insulators was no better than predicting none.", "caveats": ["By our own rule, a cell is partly crystallised if its cations' strongest Bragg peak is over half a perfect crystal's. Glassy ones have 0.15 to 0.4 of it, and some lie between.", "The hybrid's gaps of these glasses can miss those of real films by about 2 eV either way. Silica's is 9.9 eV against a measured 8.9 (Afanas'ev and Stesmans, 2000), and MgO's barriers on GaN are 2.3 eV for holes and 0.1 for electrons, against a measured 1.2 and 2.8 (Supardan and colleagues, 2019)."], "quench_ps": 14.1, "partly_crystallised": false, "density_g_cm3": 6.364, "optical_permittivity_zz": 4.654, "gap_ev": {"r2scan": 2.546, "hse06": 3.28, "dielectric_dependent_pbe0": 3.747, "dielectric_dependent_pbe0_with_vibrations": 3.671}, "cations": {"Hf": {"anions_around": 4.75, "median_bond_angstrom": 2.069}, "La": {"anions_around": 6.0, "median_bond_angstrom": 2.464}}, "largest_force_left_ev_angstrom": 0.038, "structure_from_learned_potential": {"lattice_angstrom": [[11.839, 0.0, 0.0], [0.0, 11.839, 0.0], [0.0, 0.0, 11.839]], "sites_fractional": [["O", 0.4627, 0.3268, 0.5477], ["Hf", 0.1495, 0.9155, 0.5932], ["La", 0.6076, 0.6906, 0.7], ["O", 0.8949, 0.969, 0.7698], ["La", 0.8823, 0.9294, 0.1592], ["La", 0.3633, 0.7051, 0.5197], ["O", 0.1902, 0.5932, 0.5041], ["O", 0.9698, 0.5393, 0.6311], ["La", 0.6641, 0.5444, 0.9593], ["O", 0.1677, 0.6429, 0.1887], ["La", 0.9646, 0.6394, 0.994], ["La", 0.8928, 0.9258, 0.4566], ["La", 0.579, 0.4873, 0.4501], ["N", 0.2589, 0.8129, 0.6699], ["O", 0.6915, 0.3395, 0.0624], ["La", 0.8339, 0.4287, 0.2319], ["O", 0.7362, 0.5563, 0.3444], ["La", 0.6037, 0.1422, 0.2416], ["La", 0.6845, 0.7008, 0.2177], ["O", 0.8025, 0.5937, 0.1054], ["O", 0.8065, 0.6243, 0.8417], ["O", 0.299, 0.2848, 0.7763], ["N", 0.4263, 0.2274, 0.2137], ["La", 0.3568, 0.9944, 0.3429], ["La", 0.5843, 0.1769, 0.5859], ["N", 0.0212, 0.8012, 0.5616], ["La", 0.7344, 0.9908, 0.8932], ["La", 0.9419, 0.2434, 0.0357], ["La", 0.8811, 0.7816, 0.7205], ["N", 0.7507, 0.7908, 0.5692], ["O", 0.5465, 0.6064, 0.1162], ["La", 0.0948, 0.4203, 0.4891], ["O", 0.2683, 0.9806, 0.9409], ["La", 0.1426, 0.3709, 0.8354], ["La", 0.9474, 0.1592, 0.6869], ["O", 0.2153, 0.0263, 0.4839], ["La", 0.3072, 0.1575, 0.0451], ["O", 0.8155, 0.2785, 0.5782], ["N", 0.2348, 0.0449, 0.1972], ["La", 0.5243, 0.8951, 0.0551], ["O", 0.1429, 0.2708, 0.0221], ["O", 0.5337, 0.6978, 0.3769], ["O", 0.9839, 0.5176, 0.3558], ["O", 0.0921, 0.294, 0.648], ["La", 0.3212, 0.6295, 0.9385], ["La", 0.0711, 0.949, 0.8893], ["O", 0.7786, 0.8382, 0.3214], ["O", 0.4999, 0.8284, 0.606], ["N", 0.4231, 0.4545, 0.3213], ["O", 0.7219, 0.0706, 0.433], ["O", 0.2704, 0.5255, 0.7707], ["La", 0.0935, 0.12, 0.3277], ["O", 0.5662, 0.8781, 0.8558], ["La", 0.8512, 0.625, 0.4865], ["La", 0.3818, 0.648, 0.2387], ["O", 0.4817, 0.1372, 0.4216], ["O", 0.5375, 0.9512, 0.2488], ["O", 0.4836, 0.5731, 0.6072], ["O", 0.9201, 0.0504, 0.9982], ["N", 0.6418, 0.393, 0.822], ["O", 0.4986, 0.5998, 0.8552], ["O", 0.4358, 0.0898, 0.6645], ["O", 0.7149, 0.8492, 0.0658], ["Hf", 0.6218, 0.254, 0.9255], ["La", 0.1918, 0.863, 0.1421], ["O", 0.4631, 0.2812, 0.9612], ["La", 0.401, 0.9327, 0.76], ["Hf", 0.8209, 0.2075, 0.4179], ["La", 0.4889, 0.4001, 0.1324], ["N", 0.0223, 0.9128, 0.2998], ["La", 0.1541, 0.453, 0.1438], ["O", 0.9582, 0.1136, 0.4896], ["O", 0.9704, 0.4344, 0.0897], ["O", 0.3654, 0.7764, 0.076], ["La", 0.6138, 0.8718, 0.4472], ["O", 0.1233, 0.0405, 0.707], ["O", 0.0439, 0.7594, 0.8333], ["La", 0.4434, 0.4247, 0.7444], ["O", 0.3314, 0.4944, 0.0704], ["O", 0.0129, 0.8286, 0.0526], ["N", 0.2841, 0.7947, 0.3493], ["La", 0.1325, 0.6467, 0.6917], ["N", 0.2211, 0.2754, 0.4143], ["Hf", 0.3874, 0.2923, 0.3759], ["O", 0.6208, 0.0912, 0.0308], ["N", 0.9104, 0.2213, 0.2661], ["La", 0.1002, 0.7162, 0.3618], ["O", 0.9409, 0.2943, 0.8414], ["O", 0.6799, 0.1474, 0.7978], ["La", 0.816, 0.4279, 0.7237], ["O", 0.6886, 0.3057, 0.3609], ["O", 0.7181, 0.5425, 0.5972], ["La", 0.2625, 0.1872, 0.6111], ["O", 0.1294, 0.5429, 0.955]]}, "structure_after_r2scan": {"lattice_angstrom": [[12.106, -0.261, 0.081], [-0.261, 11.784, 0.15], [0.081, 0.15, 11.775]], "sites_fractional": [["O", 0.4598, 0.3243, 0.547], ["Hf", 0.1509, 0.913, 0.594], ["La", 0.611, 0.6851, 0.695], ["O", 0.8891, 0.972, 0.7639], ["La", 0.8884, 0.9271, 0.1584], ["La", 0.3593, 0.6964, 0.5318], ["O", 0.1837, 0.5918, 0.5094], ["O", 0.9681, 0.5327, 0.6347], ["La", 0.6643, 0.5501, 0.9589], ["O", 0.1757, 0.642, 0.1935], ["La", 0.9639, 0.6386, 0.9917], ["La", 0.8944, 0.923, 0.4568], ["La", 0.5782, 0.4915, 0.4505], ["N", 0.2567, 0.8114, 0.6713], ["O", 0.6757, 0.3399, 0.0708], ["La", 0.8329, 0.4296, 0.2341], ["O", 0.7399, 0.5567, 0.3465], ["La", 0.6024, 0.1519, 0.2379], ["La", 0.6886, 0.6992, 0.2187], ["O", 0.7997, 0.5915, 0.105], ["O", 0.8101, 0.6209, 0.8422], ["O", 0.2924, 0.2791, 0.786], ["N", 0.4278, 0.2321, 0.2098], ["La", 0.3582, 0.9921, 0.3431], ["La", 0.5818, 0.1794, 0.5793], ["N", 0.021, 0.799, 0.5636], ["La", 0.7355, 0.9973, 0.89], ["La", 0.9421, 0.2428, 0.0395], ["La", 0.8768, 0.7826, 0.7196], ["N", 0.7491, 0.7859, 0.5672], ["O", 0.5434, 0.6245, 0.1148], ["La", 0.0917, 0.4168, 0.4877], ["O", 0.2452, 0.9829, 0.953], ["La", 0.1433, 0.3718, 0.8356], ["La", 0.9508, 0.1609, 0.6842], ["O", 0.2169, 0.027, 0.4822], ["La", 0.3009, 0.1616, 0.0403], ["O", 0.8322, 0.2811, 0.5731], ["N", 0.2386, 0.0439, 0.1995], ["La", 0.535, 0.8875, 0.0611], ["O", 0.137, 0.2709, 0.0286], ["O", 0.536, 0.6943, 0.3759], ["O", 0.9814, 0.5147, 0.3565], ["O", 0.1007, 0.2935, 0.6491], ["La", 0.3229, 0.6311, 0.9343], ["La", 0.0625, 0.9525, 0.8872], ["O", 0.7751, 0.8462, 0.3187], ["O", 0.5002, 0.826, 0.6092], ["N", 0.4296, 0.456, 0.3165], ["O", 0.7211, 0.0678, 0.4421], ["O", 0.2744, 0.5263, 0.763], ["La", 0.0995, 0.1192, 0.3259], ["O", 0.5664, 0.8825, 0.8594], ["La", 0.8552, 0.6203, 0.4892], ["La", 0.383, 0.6512, 0.2417], ["O", 0.4815, 0.1404, 0.4181], ["O", 0.537, 0.954, 0.2505], ["O", 0.4873, 0.5693, 0.6078], ["O", 0.9194, 0.051, 0.994], ["N", 0.641, 0.3995, 0.8277], ["O", 0.4957, 0.5938, 0.8582], ["O", 0.4327, 0.0883, 0.6639], ["O", 0.7219, 0.85, 0.0623], ["Hf", 0.6201, 0.2536, 0.9291], ["La", 0.1964, 0.8659, 0.1308], ["O", 0.4633, 0.2741, 0.9521], ["La", 0.4075, 0.925, 0.7576], ["Hf", 0.8257, 0.2034, 0.4181], ["La", 0.482, 0.4059, 0.1248], ["N", 0.0215, 0.9117, 0.3041], ["La", 0.1485, 0.4549, 0.146], ["O", 0.9591, 0.113, 0.4874], ["O", 0.97, 0.4395, 0.0874], ["O", 0.3652, 0.7809, 0.0717], ["La", 0.6147, 0.8728, 0.4432], ["O", 0.1224, 0.0376, 0.7027], ["O", 0.0329, 0.7644, 0.83], ["La", 0.4432, 0.4198, 0.7549], ["O", 0.3221, 0.4859, 0.0622], ["O", 0.0141, 0.8267, 0.0537], ["N", 0.2905, 0.7913, 0.3612], ["La", 0.1245, 0.6429, 0.7015], ["N", 0.2221, 0.2796, 0.4098], ["Hf", 0.387, 0.2936, 0.372], ["O", 0.6264, 0.0938, 0.0316], ["N", 0.9121, 0.2212, 0.2621], ["La", 0.1071, 0.72, 0.365], ["O", 0.9431, 0.2943, 0.84], ["O", 0.6817, 0.1564, 0.7972], ["La", 0.8146, 0.4204, 0.7265], ["O", 0.6967, 0.2999, 0.3644], ["O", 0.72, 0.5352, 0.5976], ["La", 0.2638, 0.1882, 0.6141], ["O", 0.1277, 0.5544, 0.9407]]}, "run_times": ["r²SCAN and HSE06 on the channel's crystal in our DFT code (8 atoms): 8 s on 16 vCPUs (Intel Xeon).", "melt, quench and vibrations of the glass with PET-MAD, 6 runs (94 atoms): 772 to 1,903 s each on 4 vCPUs (AMD EPYC, Intel Xeon).", "r²SCAN relaxation of the glass in our DFT code, 6 runs (94 atoms): 177 to 720 s each on 16 vCPUs (AMD EPYC, Intel Xeon).", "levels of the glass in our DFT code, once with HSE06 and twice with dielectric-dependent PBE0, 6 runs (94 atoms): 353 to 561 s each on 16 vCPUs (AMD EPYC, Intel Xeon).", "melt and quench of the insulator on the channel with PET-MAD, 10 runs (268 atoms): 958 to 1,598 s each on 16 vCPUs (AMD EPYC, Intel Xeon).", "r²SCAN relaxation of the stack in our DFT code, 10 runs (364 atoms): 292 to 1,184 s each on 16 vCPUs (AMD EPYC, Intel Xeon)."]}